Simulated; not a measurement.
{"formula": "MgZn6Ga6", "space_group": "Immm", "property": "relaxed structure and formation energy", "method": {"name": "r²SCAN", "program": "dft", "known_error": "On alloys and other crystals with few anions or none in our tests, it missed measured formation enthalpies by 0.05 eV per atom and volumes by 1.5% on average. Its competing phases and elements may have used any of our builds. Put on one zero, their energies agreed within 0.13 meV per atom in nine of ten, but about one magnetic run in fifty ended in another state."}, "notes": ["The hull is built from a list of measured and predicted phases of these elements, in the same method. Most of those were relaxed by a learned potential and then loosely by DFT, which in a few left the potential's cell as it was.", "The states at the Fermi level are averaged over about 0.1 eV.", "A label such as Zn1 counts that element's sites, in the structure's order.", "The formation energy is relative to hcp Mg, hcp Zn and α-Ga.", "Our list of phases has no other structure of this formula, so none was compared."], "structure": {"cell": {"a": 5.188, "b": 8.928, "c": 9.303}, "sites": [["Mg", "2a", 0, 0, 0], ["Zn", "4j", 0.5, 0, 0.265], ["Zn", "8k", 0.25, 0.25, 0.25], ["Ga", "4g", 0, 0.3219, 0], ["Ga", "4h", 0, 0.3449, 0.5], ["Ga", "4i", 0, 0, 0.3601]], "relaxed_in": "r²SCAN", "before_relaxation": {"source": "a calculated one from the Alexandria database", "space_group": "Immm", "cell": {"a": 5.242, "b": 9.021, "c": 9.575}, "sites": [["Mg", "2a", 0, 0, 0], ["Zn", "4j", 0.5, 0, 0.2481], ["Zn", "8k", 0.25, 0.25, 0.25], ["Ga", "4g", 0, 0.3326, 0], ["Ga", "4h", 0, 0.3348, 0.5], ["Ga", "4i", 0, 0, 0.3579]]}}, "values": {"formation_energy_eV_per_atom": 0.056, "energy_above_hull_meV_per_atom": 97, "cohesive_energy_eV_per_atom": 2.07, "band_gap_eV": 0.0, "states_at_fermi_level_per_eV_per_atom": 0.28, "unenhanced_sommerfeld_coefficient_mJ_per_K2_per_mol_of_atoms": 0.67, "density_g_per_cm3": 6.44, "volume_Å3_per_atom": 16.57, "magnetic_order": "none", "dimensions_of_bonding": 3, "is_polar": false, "nearest_neighbours_Å": {"Zn–Zn": 2.59, "Ga–Ga": 2.6, "Zn–Ga": 2.7, "Mg–Ga": 2.87}, "neighbours": {"Mg": "8 Ga (2 at 2.87, 4 at 2.94 and 2 at 3.35 Å) and 12 Zn (8 at 3.47 and 4 at 3.58 Å)", "Zn1": "4 Zn at 2.59 Å and 6 Ga (2 at 2.70, 2 at 2.74 and 2 at 2.83 Å)", "Zn2": "4 Zn at 2.59 Å, 6 Ga (2 at 2.74, 2 at 2.78 and 2 at 2.79 Å) and 2 Mg at 3.47 Å [distorted icosahedron]", "Ga1": "6 Zn (2 at 2.70 and 4 at 2.74 Å), 1 Mg at 2.87 Å and 7 Ga (2 at 2.99, 1 at 3.18 and 4 at 3.31 Å)", "Ga2": "3 Ga (1 at 2.77 and 2 at 2.99 Å), 6 Zn (4 at 2.79 and 2 at 2.83 Å) and 2 Mg at 2.94 Å", "Ga3": "7 Ga (1 at 2.60, 4 at 3.31 and 2 at 3.34 Å), 6 Zn (2 at 2.74 and 4 at 2.78 Å) and 1 Mg at 3.35 Å"}, "lowest_mixture_of_other_formulas": [{"formula": "Mg2Zn11", "space_group": "Pm-3", "share_of_atoms": 0.5, "formation_energy_eV_per_atom": -0.084, "structure_is_from": "the Materials Project"}, {"formula": "Ga", "share_of_atoms": 0.462}, {"formula": "Zn", "share_of_atoms": 0.038}], "energy_above_that_mixture_meV_per_atom": 97}, "notes_on_the_results": {"notes": ["DFT reaches this structure both by itself and after a learned potential has taken the relaxation's first steps. No distortion of lower symmetry was looked for, except any that an order of spins or orbitals brings, so the crystal may be unstable against one.", "No lower state came from starting with parallel spins."]}, "run_times": {"relaxation_and_ground_state": ["The learned potential PET-MAD, first guess at the structure, which DFT may not use (13 atoms): 10 s on 4 vCPUs (AMD EPYC).", "r²SCAN single point, 5 runs (13 atoms): from 12 s (45 k-points, spin-polarised) to 19 s (160 k-points, spin-polarised, light settings) on 4 vCPUs (AMD EPYC), summing to 74 s.", "r²SCAN single point (13 atoms, 500 k-points): 13 s on 16 vCPUs (AMD EPYC).", "r²SCAN relaxation, 3 runs (13 atoms): from 18 s (180 k-points, 6 steps) to 26 s (500 k-points, 7 steps) on 16 vCPUs (Intel Xeon), summing to 62 s.", "r²SCAN relaxation (13 atoms, 75 k-points, 9 steps): 30 s on 4 vCPUs (AMD EPYC).", "r²SCAN single point with band energies (13 atoms, 256 k-points, bands at 228 k-points): 24 s on 16 vCPUs (Intel Xeon).", "Together these used 34 vCPU-minutes."]}}